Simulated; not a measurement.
{"formula": "MoCoNi2", "space_group": "Cmcm", "property": "magnetic moments under pressure", "method": {"name": "r²SCAN, from cells of slightly less and more volume with the shape and atoms relaxed, at 0 K", "program": "dft", "known_error": "In our tests of r²SCAN on three strongly magnetic metals, the net moment's fall with pressure was within 12% of the measured one in two of them, but three times too small in YFe₂, and in 29 crystals whose d ln m/d ln V was 1 or more, another meta-GGA found no magnetic order in half, and typically differed by a factor of two in the rest."}, "notes": ["The remaining notes are on the crystal's structure and ground state.", "r²SCAN puts the magnetic metals Cr, Fe and Co too low in energy beside many of their compounds, so one that has been made can seem unstable, most of all where that element is among its competing phases.", "r²SCAN can give a metal moments that are too large, or that the real one lacks, and can choose the wrong order."], "values": {"log_moment_slope_with_log_volume": 4.44, "hydrostatic_bulk_modulus_GPa": 228}, "structure": {"cell": {"a": 5.007, "b": 8.899, "c": 4.163}, "sites": [["Mo", "4c", 0, 0.173, 0.25], ["Co", "4c", 0, 0.6679, 0.25], ["Ni", "8g", 0.2469, 0.4222, 0.25]], "relaxed_in": "r²SCAN", "starting_structure": "a calculated one from the Alexandria database"}, "ground_state": {"method": "r²SCAN", "program": "dft", "energy_above_hull_meV_per_atom": 71, "magnetic_order": "antiferromagnetic"}, "notes_on_the_results": {"notes": ["With 2% less and more volume (steps of 0.02 in ln V), and the shape and atoms relaxed, in the same magnetic order, the pressure changes by +4.77 and −4.34 GPa, which is a bulk modulus of 228 GPa. Each 1% of volume changes a by 0.38%, b by 0.35% and c by 0.27%.", "The integral of the spin density's size, which is 0.52 μB per atom, changes by −8.85% when squeezed and by +8.91% when stretched, so d ln m/d ln V is 4.44."]}, "run_times": {"this_property": ["r²SCAN relaxation in a fixed cell, 8 runs (16 atoms, 448 k-points, spin-polarised, 3 steps): 19 to 59 s each on 16 vCPUs, summing to 5.6 min."]}}